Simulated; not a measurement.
{"formula": "Sb3O4F", "space_group": "P2_1/c", "property": "band gap", "method": {"name": "HSE06, without phonons or spin–orbit coupling, but for the values that name the coupling", "program": "dft", "known_error": "In our tests on 31 oxides and halides of Zn, Cd, Ga, In, Ge, Sn or Sb, HSE06's gap was nearly always narrower than the measured one, by 0.55 eV on average."}, "notes": ["The change that spin–orbit coupling makes to the gap is from HSE06 made self-consistent with it."], "structure": {"cell": {"a": 5.657, "b": 4.788, "c": 20.553, "beta": 94.27}, "sites": [["Sb", "4e", 0.1825, 0.0715, 0.0811], ["Sb", "4e", 0.2092, 0.0587, 0.7348], ["Sb", "4e", 0.3102, 0.5186, 0.9282], ["O", "4e", 0.1045, 0.1231, 0.6423], ["O", "4e", 0.0937, 0.6689, 0.7301], ["O", "4e", 0.1173, 0.6968, 0.4689], ["O", "4e", 0.3775, 0.1685, 0.5297], ["F", "4e", 0.3972, 0.6819, 0.3613]], "relaxed_in": "r²SCAN", "starting_structure": "a calculated one from the Materials Cloud three-dimensional crystals database, as copied in the data set Massive Atomic Diversity"}, "values": {"band_gap_eV": 3.99, "gap_type": "direct", "valence_top_at": "Γ", "conduction_bottom_at": "Γ", "least_direct_gap_eV": 3.99, "band_gap_with_spin_orbit_eV": 3.96, "least_direct_gap_with_spin_orbit_eV": 3.96}, "ground_state": {"method": "r²SCAN", "program": "dft", "energy_above_hull_meV_per_atom": 0, "band_gap_eV": 3.33, "band_gap_with_spin_orbit_eV": 3.3, "magnetic_order": "none"}, "run_times": {"this_property": ["HSE06 single point with band energies (32 atoms, 12 k-points, bands at 6 k-points): 52 s on 16 vCPUs (AMD EPYC).", "HSE06 single point (32 atoms, 12 k-points): 24 s on 16 vCPUs (AMD EPYC).", "HSE06+SOC single point (32 atoms, 12 k-points): 1.9 min on 32 vCPUs (AMD EPYC).", "Together these used 82 vCPU-minutes."]}}